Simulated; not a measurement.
{"formula": "LiAgPuO4", "space_group": "Imma", "property": "magnetic ground state among collinear orders", "method": {"name": "r²SCAN+U (U = 1 eV on Pu)", "program": "dft", "known_error": "Our tests don't give its error for the magnetic order of a compound of Np or Pu, and it can choose the wrong order, or give one to a crystal that really has none."}, "notes": ["The moments are spins alone, and a site's is that within a sphere whose radius is about 0.4 of its atom's shortest bond.", "A label such as O1 counts that element's sites, in the structure's order.", "The values with spin–orbit coupling rest on a further run, with no atom moved and the spins started along c. All the others leave it out. A small change in an actinide's spin doesn't show that the coupling matters little.", "The moments on plutonium are the spins alone, without the orbital moment, which opposes the spin and is usually as large or larger. The real moments on plutonium, and their order, may be quite different, or they may vanish."], "caution": "Some of these results are doubtful; see the notes after them.", "values": {"magnetic_order": "ferromagnetic", "kind_of_order_is_decided_in_this_method": false, "net_moment_μB_per_formula_unit": 2.0, "magnetisation_T": 0.24, "site_moments_μB": {"Ag": -0.04, "Pu": 1.86, "O1": -0.12, "O2": -0.06}, "with_spin_orbit": {"sizes_of_spin_moments_μB": {"Pu": 1.74}, "net_spin_moment_μB_per_formula_unit": 1.92}, "without_it_on_the_same_k_points": {"sizes_of_spin_moments_μB": {"Pu": 1.86}, "net_spin_moment_μB_per_formula_unit": 2.0}, "list_of_orders": [{"order": "spins opposed in none of the Pu–Pu pairs at 3.52 Å, all at 5.24 Å and none at 6.80 Å", "energy_meV_per_magnetic_atom": -0.3}, {"order": "parallel spins", "energy_meV_per_magnetic_atom": 0}, {"order": "spins opposed in none of the Pu–Pu pairs at 3.52 Å, half at 5.24 Å and all at 6.80 Å", "energy_meV_per_magnetic_atom": 0.3}, {"order": "spins opposed in half of the Pu–Pu pairs at 3.52 Å, none at 5.24 Å and none at 6.80 Å", "energy_meV_per_magnetic_atom": 9.8}, {"order": "spins opposed in all of the Pu–Pu pairs at 3.52 Å, none at 5.24 Å and none at 6.80 Å", "energy_meV_per_magnetic_atom": 13.4}]}, "structure": {"cell": {"a": 6.798, "b": 7.039, "c": 7.973}, "sites": [["Li", "4c", 0.25, 0.25, 0.25], ["Ag", "4e", 0, 0.25, 0.5731], ["Pu", "4a", 0, 0, 0], ["O", "8h", 0, 0.0278, 0.231], ["O", "8i", 0.1973, 0.25, 0.0023]], "relaxed_in": "r²SCAN+U (U = 1 eV on Pu)", "starting_structure": "a calculated one from the Alexandria database"}, "ground_state": {"method": "r²SCAN+U", "program": "dft", "energy_above_hull_meV_per_atom": 81}, "notes_on_the_results": {"notes": ["By their coarse meshes of k-points, the list's energies can be several meV off.", "The magnetic order is undecided, since the lowest states are too close to rank with confidence. One of them has opposed spins and no net moment, and the values are for another.", "No state is clearly lower than this one, of those found from ten collinear starts. The list's distances and energies, per Pu, are from rougher runs with fewer k-points, on the structure relaxed from parallel spins. With the full k-points, and relaxed only where that promised a gain, the best other state lies 0.2 meV per Pu lower. That is so slight that parallel spins are shown by convention. The gap depends on the order: in r²SCAN+U and on the same k-points, another state, with opposed spins and no net moment, has a gap that is 0.09 eV wider. The list leaves out further states, from +10.0 up.", "The electrons with a U may settle in several states, and this is the lowest that a search found in this cell. The orbitals with a U have less symmetry than the starting structure, and the atoms were free to follow. A run that starts from free atoms' orbitals, with high parallel spins, ends instead in a metal. That lies 16 meV per atom above the lowest state that a search of the orbitals finds, with both on a starting guess that a learned potential had relaxed and DFT hadn't."]}}